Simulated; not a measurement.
{"formula": "PbFe3(PO4)(SO4)(OH)6", "space_group": "R3m", "property": "band gap", "method": {"name": "HSE06, without phonons or spin–orbit coupling, but for the values that name the coupling", "program": "dft", "known_error": "In our tests on 44 magnetic insulators of 3d metals, HSE06 missed the measured gap, mostly an edge of absorption, by 0.7 eV on average, and was usually too wide."}, "notes": ["Whether the gap is direct is judged in the zone of the magnetic cell, which is twice as large as the crystal's primitive cell and folds its bands.", "Excitations within a partly filled d shell can absorb light far below this gap.", "That is with the moments along c, and is only an estimate, since a magnet's band edges may be other states in the two methods.", "The remaining notes are on the crystal's structure and ground state.", "r²SCAN+U can choose the wrong magnetic order, or give one to a crystal that really has none."], "caution": "The crystal's structure or ground state is in some doubt; see the notes after the results.", "structure": {"cell": {"a": 7.317, "c": 16.776}, "sites": [["Pb", "3a", 0, 0, -0.0021], ["Fe", "9b", 0.164, 0.836, 0.8279], ["H", "9b", 0.1337, 0.8663, 0.556], ["H", "9b", 0.1978, 0.8022, 0.1083], ["P", "3a", 0, 0, 0.6843], ["S", "3a", 0, 0, 0.3091], ["O", "3a", 0, 0, 0.3967], ["O", "3a", 0, 0, 0.5937], ["O", "9b", 0.1144, 0.8856, 0.7172], ["O", "9b", 0.1264, 0.8736, 0.1303], ["O", "9b", 0.207, 0.793, 0.5357], ["O", "9b", 0.2229, 0.7771, 0.9461]], "relaxed_in": "r²SCAN+U (U = 2.5 eV on Fe)", "starting_structure": "a measured one from the Crystallography Open Database"}, "values": {"band_gap_eV": 3.74, "gap_type": "direct", "least_direct_gap_eV": 3.74, "band_gap_with_spin_orbit_eV": 3.73, "sizes_of_the_largest_moments_within_atomic_spheres_μB": {"Fe": 4.06}}, "ground_state": {"method": "r²SCAN+U", "program": "dft", "energy_above_hull_meV_per_atom": 0, "band_gap_eV": 2.68, "band_gap_with_spin_orbit_eV": 2.67, "magnetic_order": "antiferromagnetic"}, "notes_on_the_results": {"notes": ["The gap with spin–orbit coupling is HSE06's, less the 0.01 eV that the coupling takes from the gap in r²SCAN+U on this structure.", "The remaining notes are on the crystal's structure and ground state.", "A non-collinear magnetic order, of which none was calculated, is likely to be lower.", "In its magnetic order, a distortion shifts atoms by up to 0.08 Å, which is averaged out in the structure that is given."]}, "run_times": {"this_property": ["HSE06 single point with band energies (52 atoms, 18 k-points, bands at 6 k-points, spin-polarised): 2.7 min on 32 vCPUs (AMD EPYC)."]}}